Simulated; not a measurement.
{"formula": "CrNiB", "space_group": "C2/m", "property": "optical response and colour of a metal", "method": {"name": "r²SCAN", "program": "dft", "known_error": "In our tests on 21 metals, its reflectance near 633 nm missed the measured one by 4 percentage points in the median, but by 19 to 28 in copper, TiN and AuAl₂, and in an earlier test by 38 in VN."}, "notes": ["The spectrum is that of independent particles, without local fields or spin–orbit coupling. The free electrons' damping isn't calculated, but taken as 0.1 eV. The transitions between bands are smeared by 0.1 eV, and their lifetimes, which would smooth peaks and dips, are left out.", "A reflectance is a flat surface's at normal incidence, and the colour is that of its mirror reflection in daylight. They and ε are means over polarisations. The film is free-standing and has that mean ε, and the sunlight is AM1.5G. The sphere is far smaller than the wavelength, and a value for a range is a mean over photon energy.", "These are the figures of the magnetic order that is given, and can change much with that order. The plasma energy and colour can be far off if the moments are false.", "The lowest plasmon is taken as the first energy at which ε₁ rises through zero with an ε₂ under 2, or under 5 if that zero is sharp. The strongest peak of energy loss can lie far higher. Over 8 eV ε₁ often grazes zero, so the plasmon can be many eV wide, and another zero could have counted. Its energy hasn't been tested against measurement.", "The remaining notes are on the crystal's structure and ground state.", "r²SCAN puts the magnetic metals Cr, Fe and Co too low in energy beside many of their compounds, so one that has been made can seem unstable, most of all where that element is among its competing phases.", "r²SCAN can give a metal moments that are too large, or that the real one lacks, and can choose the wrong order."], "structure": {"cell": {"a": 8.071, "b": 2.996, "c": 5.728, "beta": 126.15}, "sites": [["Cr", "4i", 0.0822, 0, 0.3437], ["Ni", "4i", 0.3163, 0, 0.9053], ["B", "4i", 0.3741, 0, 0.3366]], "relaxed_in": "r²SCAN", "starting_structure": "a calculated one from the Alexandria database"}, "values": {"unscreened_plasma_energy_of_free_electrons_eV": 2.31, "least_unscreened_plasma_energy_over_polarisations_eV": 1.49, "polarisation_of_plasmon_and_onset": "in the direction in which the crystal conducts best", "lowest_plasmon_eV": 22.84, "interband_onset_eV": null, "reflectance_percent": {"450 nm": 55, "550 nm": 57, "633 nm": 62, "650 nm": 62}, "permittivity_at_633_nm": {"ε1": -2.4, "ε2": 31}, "interband_ε2": {"0.5 eV": 73, "0.75 eV": 52, "1 eV": 40, "1.25 eV": 44, "1.5 eV": 35, "2 eV": 30, "3 eV": 16, "5 eV": 8.4}, "plasmonic_quality_−ε1/ε2_at_633_nm": 0.08, "colour_CIELAB": {"L*": 81, "a*": 2, "b*": 3, "C*": 4}, "sunlight_absorbed_by_an_opaque_piece_percent": 40, "daylight_through_a_10_nm_film_percent": 18, "width_of_hyperbolic_range_eV": 0.0, "absorption_of_a_small_sphere_in_water_um2_per_um3": {"400 to 700 nm": 12, "700 to 1350 nm": 3.3}, "mean_interband_ε2_from_800_to_2500_nm": 46}, "ground_state": {"method": "r²SCAN", "program": "dft", "energy_above_hull_meV_per_atom": 31, "magnetic_order": "antiferromagnetic"}, "notes_on_the_results": {"notes": ["The free electrons' plasma energy is 2.31 eV (2.7 at 6° from a, 2.6 along b and 1.5 nearly perpendicular to the ab plane). The plasmon is given for light polarised in the direction in which the crystal conducts best. That polarisation's ε₁ first rises through zero at 0.20 eV, but with an ε₂ of 140 that is too damped to count as a plasmon. The lowest zero that is sharp, or has little loss, is the plasmon at 22.84 eV.", "Up to 8 eV, the mean ε₂ of the transitions between bands has a local peak of 74 at 0.5 eV. For light polarised in the direction in which the crystal conducts best, the ε₂ of the transitions between bands is already over 1 at 0.3 eV, the lowest energy that is looked at, so no onset is given. A clear window, in which it stays under 1 just above the plasmon, is looked for only where the plasmon lies under 5 eV.", "At 633 nm, by axis, ε is −4.7 + 28i at 8° from a, −3.7 + 34i along b and 1.2 + 31i nearly perpendicular to the ab plane. Depending on the polarisation, the reflectance runs from 60 to 64%, a contrast of 3 points by the unrounded values.", "The absorption of a small sphere of it in water has no strong, clear peak between 0.5 and 5 eV, but rises to 61 μm² per μm³ by 5 eV. The sphere's plasmon needs ε₁ near −3.5 and a small ε₂.", "From 1.76 eV to 2.42 eV, ε₁ is negative for one polarisation and positive for another, and that is the widest of several such stretches. But to count as hyperbolic it has to be larger in size than ε₂ in both, and no such range is 0.05 eV wide. Within that stretch it comes nearest at 1.87 eV, where ε is −3.3 + 32i at 16° from a and 3.5 + 33i at 21° from c."]}, "run_times": {"this_property": ["r²SCAN single point with independent-particle optics (6 atoms, 1,512 k-points, 756-point k-mesh for the optics, 77 bands, k·p interpolation between the k-points, spin-polarised): 68 s on 16 vCPUs (AMD EPYC)."]}}